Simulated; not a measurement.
{"material": "amorphous C₈₅H₁₅ at 2.180 g/cm³", "nominal_atomic_percent": {"C": 85.0, "H": 15.0}, "how_its_cells_were_made": "Learned potentials (NEPs) cooled 6 melts of about 112 atoms (starting temperature 4000 K) at 140 K/ps, at the stated density. Of several coolings of each, the amorphous one of lowest energy was annealed by the learned potential PET-MAD. The amorphous ones were 4 from NEP89. VASP, in r²SCAN+rVV10 without spin, then relaxed each glass's atoms at 0 K. Springs hindered gas molecules from forming while it was hot. The density is an input. So fast a quench leaves far more dangling bonds than a real film has, and the composition may really crystallise or unmix.", "cell": "Number 3 of 4. One cell's values scatter about the glass's.", "atoms_in_the_cell": {"C": 98, "H": 18}, "structure": {"method": "A learned potential's quench, last relaxed in r²SCAN+rVV10 by our DFT code.", "cubic_cell_side_angstrom": 9.692, "positions_angstrom": {"C": [[1.72, 0.0, 2.23], [4.42, 6.04, 7.53], [6.8, 8.88, 3.44], [5.51, 8.33, 7.64], [1.87, 6.68, 7.83], [1.49, 2.77, 9.5], [8.94, 4.18, 0.95], [1.57, 3.24, 1.28], [9.38, 8.4, 8.28], [1.95, 2.02, 7.16], [7.87, 5.94, 2.39], [6.57, 6.64, 6.28], [7.84, 4.92, 1.47], [6.0, 1.46, 7.75], [1.42, 6.7, 9.33], [8.88, 6.09, 3.42], [2.75, 5.29, 1.25], [9.47, 1.12, 8.72], [0.09, 2.33, 9.3], [7.16, 7.96, 5.84], [5.79, 6.76, 4.23], [0.53, 3.42, 5.55], [3.69, 3.22, 2.55], [1.61, 7.86, 6.79], [1.27, 4.27, 7.64], [6.34, 5.78, 5.07], [6.49, 8.04, 4.46], [3.79, 2.35, 8.77], [4.67, 1.64, 7.82], [6.4, 0.66, 6.53], [6.43, 3.81, 9.55], [6.78, 8.93, 6.98], [3.18, 9.12, 8.64], [1.07, 7.12, 5.56], [7.1, 8.63, 9.45], [3.1, 6.58, 1.56], [3.46, 3.82, 8.38], [4.21, 7.1, 2.36], [6.59, 4.75, 0.82], [1.46, 8.46, 1.66], [4.57, 4.81, 8.24], [5.66, 3.48, 4.04], [7.92, 9.02, 8.24], [8.71, 3.09, 0.12], [7.41, 8.73, 1.13], [1.0, 1.42, 4.22], [2.06, 0.31, 8.72], [0.53, 8.83, 7.16], [4.02, 9.04, 7.41], [7.38, 1.66, 3.95], [1.64, 5.25, 0.23], [7.78, 0.33, 3.56], [3.87, 5.26, 3.99], [6.03, 2.08, 3.96], [0.27, 4.74, 5.21], [0.17, 7.89, 2.06], [2.32, 7.6, 0.72], [8.99, 0.16, 2.86], [4.63, 6.44, 3.47], [4.02, 0.74, 6.74], [0.17, 7.13, 3.25], [0.75, 5.81, 5.94], [8.82, 8.96, 1.64], [5.83, 4.41, 8.4], [8.38, 2.66, 4.21], [3.43, 1.79, 2.7], [6.39, 8.54, 2.08], [2.4, 1.34, 4.84], [2.8, 0.93, 1.86], [5.13, 0.75, 5.75], [7.41, 2.82, 9.35], [3.29, 6.73, 7.36], [5.57, 6.87, 7.16], [8.17, 0.79, 8.43], [5.12, 8.02, 1.68], [2.67, 1.29, 6.26], [7.93, 4.0, 4.38], [6.6, 4.41, 4.58], [3.4, 8.25, 9.65], [0.06, 2.39, 4.63], [0.66, 0.56, 3.12], [2.35, 1.8, 8.64], [4.44, 3.93, 3.54], [7.15, 1.73, 8.55], [4.92, 1.29, 4.54], [1.07, 7.56, 4.28], [1.15, 3.16, 6.78], [3.18, 8.02, 6.61], [8.94, 5.03, 4.28], [1.97, 4.11, 8.89], [5.79, 8.39, 9.09], [4.79, 8.14, 0.32], [1.18, 5.53, 7.2], [0.65, 4.5, 1.23], [3.54, 1.41, 4.08], [9.62, 7.11, 9.08], [0.68, 9.69, 8.5], [2.84, 3.91, 1.71]], "H": [[4.18, 2.29, 0.1], [6.61, 4.86, 7.79], [7.24, 1.14, 6.04], [5.84, 5.53, 0.93], [8.25, 7.93, 5.68], [2.93, 1.05, 0.81], [9.32, 9.5, 0.84], [3.5, 8.03, 5.56], [0.1, 9.42, 6.36], [6.99, 6.55, 2.42], [9.15, 6.29, 8.52], [1.67, 8.44, 4.06], [9.07, 7.14, 0.32], [3.91, 5.28, 5.09], [2.83, 5.32, 3.7], [1.2, 2.52, 2.0], [0.73, 5.0, 2.18], [3.3, 3.71, 7.3]]}}, "density": {"method": "It's an input.", "g_per_cm3": 2.18}, "pressure": {"method": "The static pressure at that density, in r²SCAN+rVV10 by our DFT code.", "known_error": "It was within 1.5 GPa of VASP's in 19 films. It depends on the quench, and isn't a prediction of a deposited film's stress.", "gpa": 3.9}, "thermal_conductivity": {"method": "Calculated by the harmonic theory of Allen and Feldman, in r²SCAN+rVV10 without spin, by our plane-wave PAW DFT code. That relaxed the cell's atoms again at its volume, to 0.003 eV/Å, and found its force constants by perturbation theory, at 500 eV and the k-point (¼, ¼, ¼). They were interpolated to 4×4×4 wavevectors. The long-ranged forces of the Born charges are left out in this cell, where the filled and empty levels at that k-point, which may be a defect's, lie within 0.5 eV, and the levels there are smeared by 0.05 eV. A mode's diffusivity sums its couplings to the others by the heat flux, and we gave that sum's delta function a Gaussian's standard deviation of 2.7 meV, which is four spacings of the lower half of the modes. The modes have Bose–Einstein statistics, and the structure is frozen at every temperature. Anharmonicity, the long free paths of sound waves, any electrons' heat and a film's interfaces are left out.", "known_error": "It failed its check, and can read far too low. For 17 films of silicon nitride, silicon and carbon at room temperature, it gave a median 0.7 of the measured value, and 0.4 to 1.0 for eight in ten. It told them apart no better than one constant does. Hydrogenated silicon came out at a third of the measured value, and a bulk diamond-like carbon at under a tenth. Three carbon films read 0.8 to 1.5 at room temperature, and 0.4 to 0.9 at 100 K.", "cautions": ["Some of these results are doubtful; see the notes after them."], "at_300_k_w_per_m_k": 1.55, "along_x_y_and_z_at_300_k_w_per_m_k": [1.87, 1.53, 1.27], "by_temperature_w_per_m_k": {"100 K": 0.396, "150 K": 0.716, "200 K": 1.03, "250 K": 1.31, "300 K": 1.55, "400 K": 1.92, "500 K": 2.16, "600 K": 2.33}, "notes_on_the_results": {"cautions": ["In this cell, halving or doubling the Gaussian changes the value at 100 K by 18%."]}}, "notes_on_the_results": {"remarks": ["2 of the 6 melts ended with crystallites or stacked layers, and are left out."]}, "run_times": ["r²SCAN+rVV10 relaxation, perturbation theory and Allen–Feldman sums in our DFT code (116 atoms): 821 s on 16 vCPUs (AMD EPYC)."]}